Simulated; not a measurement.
{"formula": "K2Li3GaO4", "space_group": "P2_1/c", "property": "relaxed structure and formation energy", "method": {"name": "r²SCAN", "program": "dft", "known_error": "On oxides and halides in our tests, it missed measured formation enthalpies by 0.07 eV per atom and volumes by 1% on average. Its competing phases and elements may have used any of our builds. Put on one zero, their energies agreed within 0.13 meV per atom in nine of ten, but about one magnetic run in fifty ended in another state."}, "notes": ["A learned potential took the relaxation's first steps, and DFT finished it. No distortion of lower symmetry was looked for, except any that an order of spins or orbitals brings, so the crystal may be unstable against one.", "The hull is built from a list of measured and predicted phases of these elements, in the same method. Most of those were relaxed by a learned potential and then loosely by DFT, which in a few left the potential's cell as it was.", "A label such as K1 counts that element's sites, in the structure's order.", "The formation energy is relative to bcc K, bcc Li, α-Ga and O₂ molecules.", "Our list of phases has no other structure of this formula, so none was compared.", "The gap in r²SCAN is typically 20 to 30% too narrow, by our tests."], "structure": {"cell": {"a": 5.513, "b": 8.754, "c": 10.902, "beta": 111.55}, "sites": [["K", "4e", 0.2031, 0.0076, 0.3612], ["K", "4e", 0.2192, 0.2254, 0.6077], ["Li", "4e", 0.1185, 0.738, 0.7013], ["Li", "4e", 0.1269, 0.009, 0.9297], ["Li", "4e", 0.4068, 0.5363, 0.2968], ["Ga", "4e", 0.3983, 0.7112, 0.5634], ["O", "4e", 0.2425, 0.5509, 0.6233], ["O", "4e", 0.2466, 0.1773, 0.8572], ["O", "4e", 0.2673, 0.6895, 0.3809], ["O", "4e", 0.2818, 0.6089, 0.1146]], "relaxed_in": "r²SCAN", "before_relaxation": {"source": "a calculated one from the Materials Project", "space_group": "P2_1/c", "cell": {"a": 5.608, "b": 8.908, "c": 11.074, "beta": 111.23}, "sites": [["K", "4e", 0.209, 0.0072, 0.3627], ["K", "4e", 0.2201, 0.2279, 0.6092], ["Li", "4e", 0.1172, 0.7385, 0.701], ["Li", "4e", 0.1285, 0.009, 0.9301], ["Li", "4e", 0.4066, 0.5353, 0.2972], ["Ga", "4e", 0.3972, 0.7114, 0.5635], ["O", "4e", 0.2416, 0.5514, 0.6235], ["O", "4e", 0.2495, 0.1778, 0.8576], ["O", "4e", 0.2675, 0.6899, 0.3818], ["O", "4e", 0.2825, 0.609, 0.115]]}}, "values": {"formation_energy_eV_per_atom": -1.957, "energy_above_hull_meV_per_atom": 0, "cohesive_energy_eV_per_atom": 4.02, "band_gap_eV": 4.36, "gap_is_direct": true, "least_direct_gap_eV": 4.36, "density_g_per_cm3": 3.16, "volume_Å3_per_atom": 12.23, "magnetic_order": "none", "dimensions_of_bonding": 3, "is_polar": false, "nearest_neighbours_Å": {"Ga–O": 1.85, "Li–O": 1.9, "K–Li": 2.7, "K–O": 2.7}, "neighbours": {"K1": "5 Li at 2.70 to 3.22 Å, 7 O at 2.73 to 3.18 Å, 1 Ga at 3.20 Å and 2 K at 3.21 and 3.27 Å [1 more O at 3.35 Å]", "K2": "7 O at 2.70 to 3.10 Å, 6 Li at 2.85 to 3.27 Å, 2 K at 3.21 and 3.27 Å and 3 Ga (1 at 3.27, 1 at 3.34 and 1 at 3.43 Å) [1 more O at 3.46 Å]", "Li1": "4 O at 1.93 to 2.07 Å, 2 Li at 2.51 and 2.54 Å, 1 Ga at 2.53 Å and 2 K at 2.70 and 2.77 Å", "Li2": "4 O at 1.90 to 2.05 Å, 3 Li (1 at 2.43, 1 at 2.51 and 1 at 2.54 Å), 1 Ga at 2.55 Å and 3 K (1 at 2.95, 1 at 3.02 and 1 at 3.07 Å) [LiO₄ tetrahedron, angles 93 to 127°]", "Li3": "4 O (3 at 1.94 to 1.96 and 1 at 2.27 Å) [LiO₄, with angles of 89 to 124°]", "Ga": "4 O (1 at 1.85, 2 at 1.86 and 1 at 1.88 Å) [GaO₄ tetrahedron, angles 104 to 115°]", "O1": "1 Ga at 1.88 Å, 4 Li at 1.94 to 2.07 Å and 2 K at 2.73 and 2.85 Å", "O2": "1 Ga at 1.85 Å, 3 Li (1 at 1.90, 1 at 1.95 and 1 at 2.27 Å) and 3 K (1 at 2.70, 1 at 2.77 and 1 at 2.92 Å)", "O3": "1 Ga at 1.86 Å, 3 Li (1 at 1.93, 1 at 1.94 and 1 at 2.05 Å) and 3 K (1 at 2.80, 1 at 2.83 and 1 at 2.89 Å)", "O4": "1 Ga at 1.86 Å, 2 Li at 1.95 and 2.03 Å and 5 K at 2.82 to 3.10 Å"}, "lowest_mixture_of_other_formulas": [{"formula": "K3GaO3", "space_group": "C2/m", "share_of_atoms": 0.467, "formation_energy_eV_per_atom": -1.777, "structure_is_from": "the Materials Project"}, {"formula": "Li5GaO4", "space_group": "Pbca", "share_of_atoms": 0.333, "formation_energy_eV_per_atom": -2.101, "structure_is_from": "the Materials Project"}, {"formula": "Li2O", "space_group": "Fm-3m", "share_of_atoms": 0.2, "formation_energy_eV_per_atom": -1.982, "structure_is_from": "the Materials Project"}], "energy_above_that_mixture_meV_per_atom": -31}, "notes_on_the_results": {"notes": ["Through their 4 O, Li1 and Li3 each share edges with 2 Li and 1 Ga, and corners with 4 Li (Li–O–Li 104 to 145°) and 2 Ga. Through its 4 O, Li2 shares edges with 3 Li and 1 Ga, and corners with 4 Li (Li–O–Li 104 to 145°) and 2 Ga. Through its 4 O, Ga shares edges with 3 Li, and corners with 6 Li. That count leaves out K.", "The relaxed crystal is itself among the listed phases, one from the Materials Project, and the Materials Project or the COD lists a sample in its space group.", "No moments survive from a start with parallel spins.", "The band gap is direct, at Γ."]}, "run_times": {"relaxation_and_ground_state": ["The learned potential PET-MAD, first guess at the structure, which DFT may not use (40 atoms): 10 s on 4 vCPUs (AMD EPYC).", "r²SCAN single point, 2 runs (40 atoms): 17 s (24 k-points, spin-polarised) and 18 s (84 k-points) on 16 vCPUs (AMD EPYC).", "r²SCAN relaxation (40 atoms, 24 k-points, 5 steps): 18 s on 16 vCPUs (AMD EPYC).", "r²SCAN single point with band energies, 2 runs (40 atoms, 24 k-points): 12 s (bands at 5 k-points) and 21 s (bands at 74 k-points) on 16 vCPUs (AMD EPYC).", "Together these used 24 vCPU-minutes."]}}